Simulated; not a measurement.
{"formula": "NbS2I2", "space_group": "P-1", "property": "refractive index and optical absorption", "method": {"name": "r²SCAN+rVV10 by independent particles, moved to HSE06's gap, without excitons, local fields, phonons or spin–orbit coupling", "program": "dft", "known_error": "In our tests on 54 crystals with direct gaps over 1.2 eV, it missed the refractive index measured below the gap by 3% on average, while Abbe numbers were about a quarter too high, and absorption near the edge was often only half the measured."}, "notes": ["Local fields would lower the index and the absorption most for light polarised perpendicular to its layers. In our tests on four layered semiconductors, that index less the one within the layers was 0.2 to 0.6 too high, so a large birefringence may be half the real one, and a small one many times too small or of the wrong sign. If p, d or f levels of I form a band edge, spin–orbit coupling mixes them, which can brighten a weak or forbidden transition, though not one that parity forbids, and can shrink the spread between polarisations.", "The onsets share the error of HSE06's gap. We have no test on such crystals, and in our tests on other compounds of early transition metals HSE06 was usually wider than the measured gap, mostly an edge of absorption, by 0.4 to 1.0 eV.", "Coordinates of k are in the reciprocal axes of the conventional cell.", "The remaining notes are on the crystal's structure and ground state.", "The gap in r²SCAN+rVV10 is typically 20 to 30% too narrow, by our tests."], "values": {"refractive_index_at_long_wavelengths": 2.56, "electronic_permittivity": 6.57, "refractive_index_at_589_nm": 2.78, "refractive_index_at_589_nm_by_polarisation": {"at 17° from c": 2.57, "at 29° from a": 2.86, "at 58° from b": 2.9}, "birefringence_at_long_wavelengths": 0.22, "birefringence_at_589_nm": 0.325, "abbe_number": null, "onset_of_direct_absorption_at_1_per_μm_eV": 2.51, "onset_above_band_gap_eV": 0.32, "onset_of_direct_absorption_at_10_per_μm_eV": 3.19, "direct_absorption_at_589_nm_per_μm": 0, "efficiency_of_an_ideal_solar_cell_0.5_μm_thick_by_direct_absorption_percent": 11.3}, "structure": {"cell": {"a": 6.839, "b": 6.856, "c": 7.876, "alpha": 88.9, "beta": 115.73, "gamma": 117.23}, "sites": [["Nb", "2i", 0.123, 0.3796, 0.0012], ["S", "2i", 0.1539, 0.551, 0.2948], ["S", "2i", 0.18, 0.7248, 0.8744], ["I", "2i", 0.2718, 0.0803, 0.2394], ["I", "2i", 0.3306, 0.3129, 0.7593]], "relaxed_in": "r²SCAN+rVV10", "starting_structure": "a guess, made by putting other elements into another crystal's structure, and relaxing or resizing it with learned potentials"}, "ground_state": {"method": "r²SCAN+rVV10", "program": "dft", "energy_above_hull_meV_per_atom": 0, "magnetic_order": "none"}, "notes_on_the_results": {"notes": ["Every transition is moved up by 0.66 eV, which makes the least direct gap 2.26 eV, as in HSE06. The band gap in HSE06 is 2.19 eV, and without phonons nothing is absorbed between the two.", "The transition across r²SCAN+rVV10's least direct gap, at the zone-boundary point k = (−0.5, 0.5, 0.5), is forbidden or nearly so: its Kane energy 2|p|²/m is under 0.01 eV. The first transition at that point whose mean Kane energy is 1 eV or more lies 1.42 eV higher.", "Some polarisation reaches 1 per μm at 2.44 eV, and at 2.83 eV all of them do, a spread of 0.39 eV. The first polarisation lies at 49° from b and the last at 20° from c, 79° apart.", "Up to 9 eV, the mean ε₂, smoothed by 0.1 eV, has peaks of 8.4 at 3.8 eV and 9.2 at 5.8 eV.", "The mean index rises by 0.2349 from 656 to 486 nm, for an Abbe number of 7.6, which doesn't count, since the crystal absorbs at or near those wavelengths.", "Sunlight (AM1.5G) offers 10.7 mA/cm² above the band gap of 2.19 eV, of which a film 500 nm thick on a mirror, with no reflection at its front, absorbs 6.5 by direct transitions. With only the radiative loss of a perfect absorber with that gap, a film's efficiency would be 11.3%."]}, "run_times": {"this_property": ["HSE06 single point with band energies (10 atoms, 48 k-points, bands at 5 k-points): 37 s on 16 vCPUs (Intel Xeon).", "r²SCAN+rVV10 single point with independent-particle optics (10 atoms, 60 k-points, 121 bands, k·p interpolation between the k-points): 1.7 min on 4 vCPUs (Intel Xeon).", "r²SCAN+rVV10 single point with independent-particle optics (10 atoms, 60 k-points, 1 k-point for the optics, 29 empty bands): 68 s on 4 vCPUs (Intel Xeon).", "Together these used 21 vCPU-minutes."]}}